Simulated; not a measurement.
{"formula": "CsPbI3", "space_group": "Pnma", "property": "the gap and the moments in a hybrid functional", "method": {"name": "a hybrid functional, starting from the crystal as relaxed in r²SCAN+rVV10", "program": "dft", "settings": {"hybrid": "PBE0"}, "run_in": "PBE0", "as_run": ["The DFT code calculated the crystal as relaxed in r²SCAN+rVV10, with no atom moved, in PBE0, which has 25% exact exchange at every range, with the rest of exchange and correlation from PBE."], "in_general": "Bands and any moments are made self-consistent in the hybrid from the ground state's magnetic order, with atoms held and without spin–orbit coupling. The less a crystal screens, the more exact exchange it needs. In our tests against 125 nonmagnetic solids' measured gaps, HSE06 was mostly nearer where PBE0 gave under 5 eV, which averaged 0.5 too wide. PBE0 was nearer above. Beyond 6.5 eV both fell short. The DFT code gives the levels and the moments, and our own scripts find the band edges among them.", "caveats": ["Spin–orbit coupling, which is left out, may narrow this gap. In our tests on 186 insulators with lead, pooled over methods from PBE and r²SCAN to hybrids and G₀W₀, it took 0.3 eV off the gap in the median, and up to 1.4.", "Two forms have this group. This is the black perovskite, and the yellow form is calculated apart."]}, "notes": ["The DFT code calculated the crystal as relaxed in r²SCAN+rVV10, with no atom moved, in PBE0, which has 25% exact exchange at every range, with the rest of exchange and correlation from PBE."], "values": {"band_gap_by_PBE0_in_eV": 2.93}, "structure": {"cell": {"a": 9.057, "b": 12.462, "c": 8.275}, "sites": [["Cs", "4c", 0.09, 0.25, 0.4608], ["Pb", "4a", 0, 0, 0], ["I", "4c", 0.4975, 0.25, 0.5826], ["I", "8d", 0.1898, 0.5392, 0.6788]], "relaxed_in": "r²SCAN+rVV10", "starting_structure": "a measured one from the Crystallography Open Database"}, "notes_on_the_results": {"notes": ["Band gap (PBE0): 2.93 eV, direct, at Γ. Spin–orbit coupling, which is left out, may narrow this gap. In our tests on 186 insulators with lead, pooled over methods from PBE and r²SCAN to hybrids and G₀W₀, it took 0.3 eV off the gap in the median, and up to 1.4. r²SCAN+rVV10's own gap is 2.06 eV, and direct."]}, "run_times": {"this_calculation": ["PBE0 single point with band energies (20 atoms, 8 k-points, bands at 1 k-point): 28 s on 32 vCPUs (AMD EPYC)."]}}